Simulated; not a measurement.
{"formula": "Zr3Mn2Cu", "space_group": "P4/mmm", "property": "electric field gradients and quadrupole couplings", "method": {"name": "r²SCAN", "program": "dft", "known_error": "In our tests on 74 crystals, none a known magnet or with a U, 83 quadrupole couplings lay typically 10% from the measured ones, but small ones can be far off, and in four salts with nearly degenerate d orbitals Fe's Mössbauer splittings were mostly 1.6 to 3 times too large."}, "notes": ["The gradients are for atoms at rest. Vzz is the tensor's principal value of largest size. A coupling is the size of eQVzz/h, for the isotope's tabulated quadrupole moment Q (Stone, IAEA, INDC(NDS)-0833, 2021). A site's number counts its element's sites in the structure's order.", "The gradients are those of the magnetic state, whose order, uneven filling of the orbitals or slight distortion can give a site a gradient or an asymmetry that the structure's symmetry forbids. Where it makes a site's atoms differ, the largest is given. An NQR line leaves out the hyperfine field of that order, which would split it.", "The remaining notes are on the crystal's structure and ground state.", "r²SCAN can give a metal moments that are too large, or that the real one lacks, and can choose the wrong order.", "r²SCAN's large moments on Mn made several metals' volumes over 5% too large in our tests."], "caution": "Some of these results are doubtful; see the notes after them.", "structure": {"cell": {"a": 3.176, "c": 11.011}, "sites": [["Zr", "1a", 0, 0, 0], ["Zr", "2g", 0, 0, 0.3434], ["Mn", "2h", 0.5, 0.5, 0.1751], ["Cu", "1d", 0.5, 0.5, 0.5]], "relaxed_in": "r²SCAN", "starting_structure": "a guess, made by putting other elements into a known structure and scaling its cell"}, "values": {"sites": {"Zr1": {"Vzz_1e21_V_per_m2": -3.01, "asymmetry": 0.0, "isotope": "91Zr", "quadrupole_coupling_size_MHz": 12.8, "highest_NQR_line_MHz": 3.85}, "Zr2": {"Vzz_1e21_V_per_m2": -1.06, "asymmetry": 0.0, "isotope": "91Zr", "quadrupole_coupling_size_MHz": 4.51, "highest_NQR_line_MHz": 1.35}, "Mn": {"Vzz_1e21_V_per_m2": -0.77, "asymmetry": 0.0, "isotope": "55Mn", "quadrupole_coupling_size_MHz": 6.11, "highest_NQR_line_MHz": 1.83}, "Cu": {"Vzz_1e21_V_per_m2": -1.07, "asymmetry": 0.0, "Vzz_axis": "along c", "isotope": "63Cu", "quadrupole_coupling_size_MHz": 5.67, "highest_NQR_line_MHz": 2.83}}}, "ground_state": {"method": "r²SCAN", "program": "dft", "energy_above_hull_meV_per_atom": 90, "magnetic_order": "ferrimagnetic"}, "notes_on_the_results": {"notes": ["At Cu, a coarser mesh of k-points changes the gradient by 5%.", "By Löwdin's projections, Cu's d orbitals hold 9.66 electrons, and dxy + dx²−y² − (dxz + dyz)/2 − dz² is 0.00, with z along the axis of Vzz. These counts move charge from anions to cations, so they compare only between sites with like neighbours, and to about 0.03 electron. A positive imbalance makes Vzz more positive, but uneven p orbitals, which aren't counted, often outweigh it.", "At Zr1, Zr2 and Mn, a coarser mesh of k-points may change the gradient by up to a quarter, or by 0.04 × 10²¹ V/m² where it is small."]}, "run_times": {"this_property": ["r²SCAN single point with electric field gradients, 2 runs (6 atoms, spin-polarised): 31 s (1,568 k-points) and 54 s (3,380 k-points) on 16 vCPUs (AMD EPYC).", "r²SCAN single point (6 atoms, 968 k-points, spin-polarised): 74 s on 4 vCPUs (AMD EPYC).", "Together these used 28 vCPU-minutes."]}}